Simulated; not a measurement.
{"formula": "Ce6PuCoTl2", "space_group": "Fm-3m", "property": "electric field gradients and quadrupole couplings", "method": {"name": "r²SCAN", "program": "dft", "known_error": "In our tests on 74 crystals, none a known magnet or with a U, 83 quadrupole couplings lay typically 10% from the measured ones, but small ones can be far off, and in four salts with nearly degenerate d orbitals Fe's Mössbauer splittings were mostly 1.6 to 3 times too large."}, "notes": ["The gradients are for atoms at rest. Vzz is the tensor's principal value of largest size, in 10²¹ V/m², and η its asymmetry.", "Nothing at Ce counts as a value, since the f shell may be partly filled, and this calculation can't be relied on for which of its orbitals are filled.", "Spin–orbit coupling is left out, which can move the gradients at and beside Ce, Pu and Tl. In our tests it moved some heavy elements' by next to nothing, and Bi's in Bi₂Se₃ by over half.", "The gradients are those of the magnetic state, whose order, uneven filling of the orbitals or slight distortion can give a site a gradient or an asymmetry that the structure's symmetry forbids.", "The remaining notes are on the crystal's structure and ground state.", "r²SCAN leaves the 4f electron of trivalent Ce at the Fermi level, which can make an insulator a metal. A partly filled 4f shell has several states in r²SCAN, and a calculation can end in one that is up to 0.1 eV per atom above the lowest. r²SCAN puts the magnetic metals Cr, Fe and Co too low in energy beside many of their compounds, so one that has been made can seem unstable, most of all where that element is among its competing phases.", "DFT can miss strong correlation in the 5f bands of plutonium, so the real states at the Fermi level may be quite different."], "caution": "Some of these results are doubtful; see the notes after them.", "values": {"sites": null}, "structure": {"cell": {"a": 10.194}, "sites": [["Ce", "24e", 0.2404, 0, 0], ["Pu", "4a", 0, 0, 0], ["Co", "4b", 0.5, 0.5, 0.5], ["Tl", "8c", 0.25, 0.25, 0.25]], "relaxed_in": "r²SCAN", "starting_structure": "a calculated one from the Alexandria database"}, "ground_state": {"method": "r²SCAN", "program": "dft", "energy_above_hull_meV_per_atom": 13, "magnetic_order": "antiferromagnetic", "kind_of_order_is_decided_in_this_method": false}, "notes_on_the_results": {"notes": ["At Ce, Vzz = +9.77 along ⟨100⟩ (along its bonds to Co and Pu) and η = 0.01.", "Vzz at other sites: Pu −0.21, Co −0.08, Tl −0.06. Vzz at Pu is unsure, since the f shell may be partly filled, and this calculation can't be relied on for which of its orbitals are filled. Vzz at Co and Tl is unsure, since it changes much with the k-points.", "At another element's site that isn't called unsure, a coarser mesh of k-points may change the gradient by up to a quarter, or by 0.04 × 10²¹ V/m² where it is small.", "The remaining notes are on the crystal's structure and ground state.", "The magnetic order is undecided, since the lowest states are too close to rank with confidence. DFT often gives a metal weak moments that the real one lacks, so this one's may not be real."]}, "run_times": {"this_property": ["r²SCAN single point with electric field gradients, 2 runs (20 atoms, spin-polarised): 5.8 min (392 k-points) and 6.0 min (245 k-points) on 16 vCPUs (Intel Xeon)."]}}